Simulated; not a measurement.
{"formula": "Sc4IrAl3", "space_group": "Pmmm", "property": "optical response and colour of a metal", "method": {"name": "r²SCAN", "program": "dft", "known_error": "In our tests on 21 metals, its reflectance near 633 nm missed the measured one by 4 percentage points in the median, but by 19 to 28 in copper, TiN and AuAl₂, and in an earlier test by 38 in VN."}, "notes": ["The spectrum is that of independent particles, without local fields or spin–orbit coupling. The free electrons' damping isn't calculated, but taken as 0.1 eV. The transitions between bands are smeared by 0.1 eV, and their lifetimes, which would smooth peaks and dips, are left out.", "A reflectance is a flat surface's at normal incidence, and the colour is that of its mirror reflection in daylight. They and ε are means over polarisations. The film is free-standing and has that mean ε, and the sunlight is AM1.5G. The sphere is far smaller than the wavelength, and a value for a range is a mean over photon energy.", "The lowest plasmon is taken as the first energy at which ε₁ rises through zero with an ε₂ under 2, or under 5 if that zero is sharp. The strongest peak of energy loss can lie far higher. Over 8 eV ε₁ often grazes zero, so the plasmon can be many eV wide, and another zero could have counted. Its energy hasn't been tested against measurement."], "structure": {"cell": {"a": 3.5, "b": 4.622, "c": 9.118}, "sites": [["Sc", "1a", 0, 0, 0], ["Sc", "1c", 0, 0, 0.5], ["Sc", "2r", 0, 0.5, 0.2351], ["Ir", "1f", 0.5, 0.5, 0], ["Al", "1h", 0.5, 0.5, 0.5], ["Al", "2s", 0.5, 0, 0.2491]], "relaxed_in": "r²SCAN", "starting_structure": "a calculated one from the Alexandria database"}, "values": {"unscreened_plasma_energy_of_free_electrons_eV": 2.98, "least_unscreened_plasma_energy_over_polarisations_eV": 1.96, "polarisation_of_plasmon_and_onset": "along a", "lowest_plasmon_eV": 14.42, "interband_onset_eV": null, "reflectance_percent": {"450 nm": 54, "550 nm": 56, "633 nm": 56, "650 nm": 56}, "permittivity_at_633_nm": {"ε1": 4.3, "ε2": 27}, "interband_ε2": {"0.5 eV": 22, "0.75 eV": 24, "1 eV": 22, "1.25 eV": 28, "1.5 eV": 33, "2 eV": 27, "3 eV": 13, "5 eV": 8.5}, "colour_CIELAB": {"L*": 80, "a*": -1, "b*": 2, "C*": 2}, "sunlight_absorbed_by_an_opaque_piece_percent": 45, "daylight_through_a_10_nm_film_percent": 19, "width_of_hyperbolic_range_eV": 0.0, "absorption_of_a_small_sphere_in_water_um2_per_um3": {"400 to 700 nm": 14, "700 to 1350 nm": 3.7}, "mean_interband_ε2_from_800_to_2500_nm": 26}, "ground_state": {"method": "r²SCAN", "program": "dft", "energy_above_hull_meV_per_atom": 41, "magnetic_order": "none"}, "notes_on_the_results": {"notes": ["The free electrons' plasma energy is 2.98 eV (4.1 along a, 2.5 along b and 2.0 along c). The plasmon is given for light polarised along a, where the crystal conducts best. That polarisation's ε₁ first rises through zero at 0.92 eV, but with an ε₂ of 24 that is too damped to count as a plasmon. The lowest zero that is sharp, or has little loss, is the plasmon at 14.42 eV.", "Up to 8 eV, the mean ε₂ of the transitions between bands has a local peak of 33 at 1.5 eV. For light polarised along a, the ε₂ of the transitions between bands is already over 1 at 0.3 eV, the lowest energy that is looked at, so no onset is given. A clear window, in which it stays under 1 just above the plasmon, is looked for only where the plasmon lies under 5 eV.", "At 633 nm, depending on the polarisation, it reflects 52% along a, 55% along b and 60% along c, a contrast of 8 points.", "The absorption of a small sphere of it in water has no strong, clear peak between 0.5 and 5 eV, but rises to 62 μm² per μm³ by 5 eV. The sphere's plasmon needs ε₁ near −3.5 and a small ε₂.", "From 0.33 eV to 0.91 eV, ε₁ is negative for one polarisation and positive for another, and that is the widest of several such stretches. But to count as hyperbolic it has to be larger in size than ε₂ in both, and no such range is 0.05 eV wide. Within that stretch it comes nearest at 0.46 eV, where ε is −39 + 48i along a, 17 + 26i along b and 14 + 18i along c."]}, "run_times": {"this_property": ["r²SCAN single point with independent-particle optics (8 atoms, 420 k-points, 210-point k-mesh for the optics, 106 bands, k·p interpolation between the k-points): 2.1 min on 4 vCPUs (Intel Xeon)."]}}